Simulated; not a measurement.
{"formula": "Pb2MnO4", "space_group": "P-42_1c", "property": "relaxed structure and ground state", "method": {"name": "r²SCANh", "program": "dft", "in_general": "The crystal is relaxed with density functional theory in a plane-wave PAW code, using r²SCANh, a hybrid of r²SCAN with a tenth of exact exchange, with spin. DFT starts from a learned potential's guess (PET-MAD or PET-OMat) where that lies near the starting structure, and from the starting structure too where the guess goes far. A few collinear magnetic orders are tried wherever a moment survives, and the relaxation keeps the starting symmetry unless such an order lowers it. All this is at 0 K, for perfectly ordered crystals, without zero-point energy, spin–orbit coupling, a Hubbard U or long-range dispersion forces. Here r²SCAN relaxes each crystal first and searches its magnetic orders. r²SCANh then relaxes it again on a coarser k-mesh, and its energy is corrected to the usual mesh by the change that r²SCAN shows between the two. That leaves an error of about 2 meV per atom in an insulator, and up to 20 in a metal. Where both functionals give a crystal no moments and a gap of over 0.15 eV, and r²SCAN shows that the coarser mesh displaces its structure, that is corrected in the same way.", "caveats": ["Spin–orbit coupling, which is left out, may narrow this gap. In our tests on 186 insulators with lead, pooled over methods from PBE and r²SCAN to hybrids and G₀W₀, it took 0.3 eV off the gap in the median, and up to 1.4."]}, "structure": {"cell": {"a": 12.867, "c": 5.107}, "sites": [["Pb", "8e", 0.0018, 0.3291, 0.2058], ["Pb", "8e", 0.0767, 0.1248, 0.7553], ["Mn", "8e", 0.1963, 0.7729, 0.7624], ["O", "8e", 0.061, 0.7734, 0.8979], ["O", "8e", 0.0869, 0.1889, 0.3442], ["O", "8e", 0.1446, 0.7221, 0.4362], ["O", "8e", 0.1743, 0.257, 0.9232]], "relaxed_in": "r²SCANh", "starting_structure": "a measured one from the Crystallography Open Database", "before_relaxation": {"space_group": "P-42_1c", "cell": {"a": 12.773, "c": 5.142}, "sites": [["Pb", "8e", 0.007, 0.3308, 0.2039], ["Pb", "8e", 0.0776, 0.1221, 0.7563], ["Mn", "8e", 0.1959, 0.7719, 0.7633], ["O", "8e", 0.055, 0.772, 0.928], ["O", "8e", 0.082, 0.186, 0.38], ["O", "8e", 0.138, 0.713, 0.445], ["O", "8e", 0.165, 0.251, 0.945]]}}, "values": {"volume_Å3_per_atom": 15.1, "density_g_per_cm3": 8.38, "formation_energy_eV_per_atom": -1.561, "band_gap_eV": 2.41, "least_direct_gap_eV": 2.57, "magnetic_order": "antiferromagnetic", "net_spin_moment_μB_per_formula_unit": 0.0, "largest_atomic_spin_moment_μB": 2.54}, "measured": ["Measured at an unlisted temperature: a = 12.773 Å and c = 5.142 Å (Teichert and Müller-Buschbaum, Zeitschrift für anorganische und allgemeine Chemie, 1991; COD 2002499). The relaxed volume is 0.8% larger. In the measured cell, the relaxed fractional coordinates put every atom within 0.20 Å of its measured place. One Mn atom's 6 nearest O in the measured crystal lie at a mean of 1.97 Å, and in the relaxed one the same atoms lie at a mean of 1.90 Å. Either the calculation or the measurement may be at fault, since published coordinates are often much less sure than the cell."], "notes_on_the_results": {"notes": ["Relaxed Pb₂MnO₄: space group P-42_1c, 56 atoms in the primitive cell, 15.10 Å³ per atom, 8.38 g/cm³", "Neighbours: Pb1 has 4 O (3 at 2.21 to 2.32 and 1 at 2.81 Å) [PbO₃ trigonal pyramid; 2 more O at 3.21 to 3.30 Å]. Pb2 has 5 O (3 at 2.26 to 2.32 and 2 at 2.75 to 2.78 Å) [2 more O at 3.12 to 3.13 Å]. Mn has 6 O at 1.87 to 1.93 Å [MnO₆ octahedron, angles 81 to 100°]. O1 has 1 Mn at 1.87 Å and 3 Pb (1 at 2.21, 1 at 2.32 and 1 at 2.75 Å). O2 has 1 Mn at 1.89 Å and 2 Pb at 2.23 and 2.26 Å. O3 and O4 have 2 Mn at 1.90 to 1.93 Å (99° apart) and 2 Pb (1 at 2.28 to 2.32 and 1 at 2.78 to 2.81 Å). The shortest Mn–Mn distance is 2.91 Å, Pb–Mn 3.27 Å and Pb–Pb 3.62 Å.", "DFT ends in this structure both from the starting structure and from a learned potential's guess. Those two relaxations were in r²SCAN, from whose result r²SCANh went on.", "Formation energy: −1.561 eV per atom, from fcc Pb (space group Fm-3m), antiferromagnetic δ-Mn (space group Im-3m, not its usual form) and O₂ molecules.", "Magnetism: undecided, since the lowest states are too close to rank with confidence. One has a net moment of 0.7 μB per formula unit, and the results here are for another, which is antiferromagnetic, with no net moment. That doubt is from r²SCAN's search. Spins are opposed in all of the Mn–Mn pairs at 2.91 Å. The spins form alternating (001) layers, 2.6 Å apart. The moments within atomic spheres, whose radii are about 0.4 of each atom's shortest bond and so grow with it, are Mn ±2.54 μB. r²SCAN searched the magnetic orders from 24 collinear starts, and its best with opposed spins was then relaxed in r²SCANh, as were parallel spins. In r²SCANh it lies 1.0 meV per Mn below them, which is too little to rank them. The order that can't be ranked against this one has a net moment. In r²SCAN itself, the best order with opposed spins lies 3.2 meV per Mn below parallel spins.", "r²SCAN had relaxed the crystal to 15.21 Å³ per atom.", "Band gap (r²SCANh): 2.41 eV, indirect, from Γ to a point near k = (0, 0, 0.37). The least direct gap is 2.57 eV, at a point near k = (0, 0, 0.33). Spin–orbit coupling, which is left out, may narrow this gap. In our tests on 186 insulators with lead, pooled over methods from PBE and r²SCAN to hybrids and G₀W₀, it took 0.3 eV off the gap in the median, and up to 1.4. On this structure r²SCAN's gap is 1.78 eV, and its least direct gap is 1.90 eV. Here k is in the reciprocal axes of the conventional cell."]}, "run_times": {"this_calculation": ["The learned potential PET-OMat, first guess at the structure, which DFT may not use (56 atoms): 12 s on 4 vCPUs (AMD EPYC).", "r²SCAN single point, 29 runs (56 atoms, spin-polarised): from 16 s (8 k-points, light settings) to 2.3 min (40 k-points) on 16 vCPUs, summing to 20 min.", "r²SCAN single point, 4 runs (56 atoms): from 53 s (8 k-points, light settings) to 1.8 min (4 k-points, spin-polarised) on 4 vCPUs (Intel Xeon), summing to 6.1 min.", "r²SCAN relaxation, 4 runs (56 atoms, 12 k-points, spin-polarised): from 54 s to 2.4 min (both of those: 5 steps) on 16 vCPUs, summing to 5.7 min.", "r²SCANh single point, 3 runs (56 atoms, 4 k-points, spin-polarised): 72 to 77 s each on 32 vCPUs (Intel Xeon), summing to 3.7 min.", "PBEsol+U single point, 3 runs (56 atoms, 4 k-points, spin-polarised): 2.5 to 2.6 min each on 4 vCPUs (Intel Xeon), summing to 7.6 min.", "r²SCANh single point, 3 runs (56 atoms, 4 k-points, spin-polarised): 6.7 to 12 min each on 32 vCPUs (Intel Xeon), summing to 29 min.", "r²SCANh relaxation, 2 runs (56 atoms, 4 k-points, spin-polarised, 5 steps): 2.6 to 3.1 min each on 32 vCPUs (Intel Xeon).", "r²SCAN single point with band energies, 3 runs (56 atoms, 40 k-points, spin-polarised): from 2.1 min (bands at 21 k-points) to 4.8 min (bands at 51 k-points) on 16 vCPUs (Intel Xeon), summing to 9.4 min.", "r²SCANh single point with band energies (56 atoms, 6 k-points, bands at 1 k-point, spin-polarised): 3.1 min on 32 vCPUs (Intel Xeon).", "Together these used 33 vCPU-hours."]}}